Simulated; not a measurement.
{"formula": "AgGa0.5Al0.5O2", "space_group": "R-3m", "property": "random alloy", "of": {"alloy": "AgGa1-xAlxO2", "x": 0.5}, "method": {"name": "r²SCAN on a special quasirandom cell of 120 atoms, at 0 K and without the entropy of mixing; the gap is HSE06's without spin–orbit coupling, self-consistent on one k-point, plus what a dense mesh adds in the end members, and with degenerate band edges averaged", "program": "The DFT code, and icet 4.0 for the arrangement", "known_error": "In our tests on 80 compounds of Cu or Ag, HSE06 missed the measured gap by 0.35 eV on average, and was usually too narrow; in 15 alloys, mostly of tetrahedral semiconductors, its bowing was 0.2 eV off on average."}, "notes": ["The distances are means over each shared site's 6 nearest atoms.", "The formation energy is relative to fcc Ag, fcc Al, α-Ga and O₂ molecules.", "Coordinates of k are in the reciprocal axes of the conventional cell."], "structure": {"cell": {"a": 2.932, "c": 18.507}, "sites": [["Ag", "3a", 0, 0, 0], [{"Ga": 0.5, "Al": 0.5}, "3b", 0, 0, 0.5], ["O", "6c", 0, 0, 0.1138]], "relaxed_in": "r²SCAN", "starting_structure": "one between the relaxed AgGaO2 and AgAlO2, both begun in the structure of AgGaO2, which is a calculated one from the Open Quantum Materials Database"}, "values": {"band_gap_eV": 2.43, "band_gap_with_spin_orbit_eV": 2.42, "gap_type": "indirect", "valence_top_at": "near k = (0.09, 0.45, 1)", "conduction_bottom_at": "Γ", "least_direct_gap_at_the_points_calculated_eV": 4.19, "bowing_at_this_x_eV": -0.09, "end_members_gaps_in_this_structure_eV": {"AgGaO2": 2.02, "AgAlO2": 2.8}, "mixing_energy_meV_per_atom": 4.7, "interaction_parameter_eV_per_shared_site": 0.075, "formation_energy_eV_per_atom": -1.798, "density_g_per_cm3": 6.8, "volume_Å3_per_atom": 11.48, "volume_above_vegards_law_percent": 0.0, "mean_nearest_neighbour_distances_Å": {"Ga–O": 1.99, "Al–O": 1.92}}, "ground_state": {"method": "r²SCAN", "program": "dft", "energy_above_hull_meV_per_atom": 5}, "notes_on_the_results": {"notes": ["The structure is the supercell's average, in AgGaO2's symmetry, and the atoms lie up to 0.10 Å from its sites. A learned potential took the relaxation's first steps, and DFT finished it."]}, "run_times": {"this_property": ["r²SCAN single point, 6 runs: from 3 s (4 atoms, 200 k-points, light settings) to 6 s (4 atoms, 240 k-points) on 4 vCPUs, summing to 28 s.", "r²SCAN relaxation (4 atoms, 256 k-points, 6 steps): 5 s on 4 vCPUs (Intel Xeon 6975P-C).", "r²SCAN single point with band energies, 2 runs (4 atoms, 256 k-points): 6 s (bands at 150 k-points) and 6 s (bands at 21 k-points) on 4 vCPUs (AMD EPYC).", "The learned potential PET-MAD, first guess at the structure, which DFT may not use (4 atoms): 13 s on 4 vCPUs (AMD EPYC).", "r²SCAN single point, 3 runs (4 atoms): from 5 s (256 k-points, spin-polarised) to 6 s (240 k-points) on 4 vCPUs (AMD EPYC), summing to 17 s.", "r²SCAN relaxation (4 atoms, 256 k-points, 5 steps): 6 s on 4 vCPUs (AMD EPYC).", "r²SCAN relaxation (120 atoms, 2×2×2 k-mesh, 4 steps): 71 s on 16 vCPUs (AMD EPYC).", "r²SCAN single point with band energies, 4 runs (4 atoms): from 4 s (256 k-points, bands at 28 k-points) to 5 s (256 k-points, bands at 155 k-points) on 4 vCPUs (AMD EPYC), summing to 17 s.", "r²SCAN single point with band energies (120 atoms, 1 k-point, bands at 13 k-points): 79 s on 16 vCPUs (AMD EPYC).", "The learned potential PET-MAD, relaxations of the shaken end members, with the choice of their supercell (120 atoms): 63 s on 4 vCPUs (AMD EPYC).", "HSE06 single point with band energies, 4 runs (4 atoms, bands at 4 k-points): from 8 s (30 k-points) to 16 s (432 k-points) on 16 vCPUs (AMD EPYC), summing to 43 s.", "icet and the learned potential PET-MAD, search for a special quasirandom structure, and its relaxation to start DFT from (120 atoms): 32 s on 4 vCPUs (Intel Xeon).", "r²SCAN+SOC single point with band energies, 2 runs (4 atoms, 30 k-points, bands at 4 k-points): 6 s each on 4 vCPUs (AMD EPYC).", "HSE06 single point with unfolded bands (120 atoms, 1 k-point, bands at 4 k-points): 45 min on 16 vCPUs (AMD EPYC).", "Together these used 13 vCPU-hours.", "Its runs, timed or not, include those on its pure end members."]}}